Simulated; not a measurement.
{"material": "amorphous Si₇₈Mg₂₂ oxide", "family": "silicate glasses and oxynitrides", "design": {"base": "Si", "second": "Mg", "second_percent": 22, "third": null, "third_percent": 0, "fourth": null, "fourth_percent": 0, "nitrogen": 0}, "nominal_atomic_percent": {"Mg": 7.91, "O": 64.03, "Si": 28.06}, "method": "One cell of this glass, which learned potentials quenched from the melt and DFT then relaxed. One cell's values scatter about the glass's. Springs kept the hot anions from pairing. So fast a quench leaves more disorder than a real glass has, and the composition may really crystallise or unmix. VASP then calculated the cells in r²SCAN+rVV10 at one k-point, without spin. A cell counts as relaxed if no force is over 0.15 eV/Å. A learned potential proposes how the ions follow a strain or a field, and directions in which it slides are pinned. That can leave one cell's modulus a fifth too high. The moduli are Voigt's averages, an upper bound. Neighbours are counted within 1.32 times the cation's usual distance to its three nearest anions, and their means are over the cations. The mean bond length averages each kind of bond's median. The formation energy is from the elements' crystals and molecules, whose runs had their own cutoff and k-meshes, with no correction. The electrons' responses are plain r²SCAN's. The spectrum is of independent electrons on a finer mesh, with the empty bands raised by HSE06's shift. Tauc's line is fitted where α is 30,000 to 200,000 per cm, and no gap is given where it ends well below the cells' lowest transitions. The index is at 633 nm, from ε∞ in a finite field, with that spectrum's dispersion.", "check_against_measurements": {"summary": "Against measurements on dense films and bulk glasses of oxides and oxynitrides, this method's mean error, and its root-mean-square error in a change, were: density 1% low and 5% (45 cases); Young's modulus 18% low and 21% (29 cases); index 1% high and 3% (34 cases); dielectric constant κ 3% low and 37% (76 cases); Tauc gap 13% low and 23% (31 cases, and 1 with no value). Over amorphous materials of all sorts, they were 1% high and 2% for 50 bond lengths, and 1% high and 13% for 53 coordination numbers. No formation energy or thermal conductivity was compared.", "properties": {"density": {"bar": "met", "least_change_taken_as_resolved": "12%"}, "Young's modulus": {"bar": "missed, with an error in a change of 21% (23% among films), against a bar of 11% and 64% for predicting no change", "least_change_taken_as_resolved": "26%"}, "refractive index": {"bar": "missed, with an error in a change of 4.1% among films, against a bar of 3.5% and 19% for predicting no change", "least_change_taken_as_resolved": "7%"}, "dielectric constant κ": {"bar": "missed, with an error in a change of 37% (45% among films), against a bar of 15% and 90% for predicting no change", "least_change_taken_as_resolved": "57%"}, "Tauc gap": {"bar": "missed, with an error in a change of 23%, against a bar of 9% and 39% for predicting no change", "least_change_taken_as_resolved": "26%"}, "mean bond length": {"bar": "missed, with an error in a change of 2.7% among films, against a bar of 2% and 22% for predicting no change", "least_change_taken_as_resolved": "4%"}, "mean coordination number": {"bar": "missed, with an error in a change of 13% (15% among films), against a bar of 10% and 69% for predicting no change", "least_change_taken_as_resolved": "17%"}}}, "atoms_in_the_cell": {"Mg": 8, "O": 64, "Si": 28}, "density_g_per_cm3": 2.228, "youngs_modulus_gpa": 53.537, "mean_coordination": 4.111, "mean_bond_length_angstrom": 1.742, "formation_energy_ev_per_atom": -2.888, "static_dielectric_constant": 4.413, "refractive_index": 1.475, "tauc_gap_ev": 6.285, "bulk_modulus_gpa": 28.854, "shear_modulus_gpa": 22.48, "electronic_dielectric_constant": 2.15, "hse06_gap_between_levels_at_gamma_ev": 5.224, "failures": [], "structure_from_the_learned_potential": {"cubic_cell_side_angstrom": 11.469, "positions_angstrom": {"Mg": [[4.989, 3.825, 8.497], [5.013, 9.783, 6.837], [5.924, 6.946, 9.488], [1.516, 4.383, 3.009], [2.905, 9.322, 3.761], [6.882, 11.243, 1.642], [0.297, 7.537, 4.73], [2.323, 1.402, 3.666]], "O": [[10.61, 11.228, 3.13], [2.443, 3.222, 4.502], [2.643, 0.938, 10.094], [7.251, 6.605, 5.94], [0.969, 0.26, 4.888], [6.126, 8.245, 7.947], [8.041, 11.148, 3.546], [11.281, 4.183, 1.366], [2.474, 0.957, 6.89], [3.762, 9.964, 10.883], [0.155, 5.711, 3.995], [0.128, 7.713, 9.255], [10.419, 9.994, 5.382], [3.125, 9.5, 6.017], [0.592, 8.642, 6.627], [8.822, 3.424, 0.656], [2.817, 5.651, 2.188], [1.62, 9.998, 9.319], [2.996, 8.398, 1.777], [9.47, 7.069, 4.446], [5.681, 0.839, 2.688], [9.499, 5.946, 0.463], [8.502, 4.352, 7.934], [7.641, 11.305, 6.156], [1.161, 2.698, 8.872], [7.346, 2.561, 6.241], [10.748, 1.689, 0.543], [3.348, 11.08, 3.227], [4.191, 1.168, 4.911], [7.769, 8.984, 5.098], [9.903, 9.242, 7.986], [2.198, 7.886, 10.857], [4.799, 7.463, 6.047], [5.563, 5.728, 7.959], [2.565, 7.904, 8.198], [2.217, 7.082, 5.66], [3.883, 7.452, 3.752], [5.636, 10.463, 4.704], [0.114, 11.241, 7.323], [1.602, 2.919, 11.394], [8.878, 1.65, 7.803], [8.172, 0.688, 0.558], [7.016, 7.205, 3.337], [9.693, 4.823, 5.63], [11.124, 4.565, 7.811], [0.911, 9.214, 3.849], [7.13, 6.099, 10.561], [4.931, 0.174, 7.319], [5.197, 7.016, 1.491], [9.111, 7.769, 10.075], [9.302, 4.876, 2.911], [7.757, 7.841, 0.895], [3.998, 5.115, 5.272], [1.225, 2.384, 2.412], [0.297, 2.328, 6.485], [1.662, 10.378, 0.395], [6.549, 2.865, 8.847], [4.187, 2.889, 6.716], [3.568, 3.465, 9.668], [2.042, 4.311, 6.884], [9.5, 1.243, 5.117], [6.155, 9.482, 2.086], [9.705, 6.68, 7.659], [9.202, 1.922, 2.627]], "Si": [[10.042, 7.804, 8.784], [9.69, 4.609, 1.33], [9.719, 5.1, 7.241], [2.419, 10.903, 10.452], [7.865, 7.44, 4.674], [9.352, 0.696, 3.6], [1.581, 8.358, 9.433], [0.47, 2.677, 1.028], [4.06, 1.214, 6.548], [0.797, 3.485, 7.537], [7.741, 2.911, 7.861], [6.524, 7.954, 1.939], [8.347, 6.848, 11.218], [8.367, 1.29, 6.292], [9.149, 1.841, 0.966], [0.945, 0.859, 6.451], [2.217, 8.39, 6.695], [3.144, 3.819, 5.796], [7.274, 10.475, 4.824], [3.739, 6.669, 5.155], [10.927, 9.832, 6.918], [3.727, 6.917, 2.172], [6.031, 6.925, 6.985], [10.031, 5.495, 4.199], [2.332, 2.577, 10.001], [2.709, 9.103, 0.371], [4.789, 0.146, 3.758], [0.032, 10.504, 4.241]]}}, "structure_relaxed_by_dft": {"cubic_cell_side_angstrom": 11.432, "positions_angstrom": {"Mg": [[4.996, 3.814, 8.487], [5.015, 9.732, 6.831], [5.859, 6.943, 9.479], [1.501, 4.36, 3.025], [2.918, 9.301, 3.77], [6.847, 11.205, 1.61], [0.306, 7.502, 4.699], [2.328, 1.399, 3.653]], "O": [[10.597, 11.191, 3.09], [2.443, 3.207, 4.499], [2.627, 0.936, 10.052], [7.228, 6.561, 5.932], [0.976, 0.261, 4.868], [6.113, 8.217, 7.941], [8.034, 11.093, 3.523], [11.237, 4.165, 1.355], [2.468, 0.965, 6.881], [3.737, 9.929, 10.856], [0.155, 5.673, 3.991], [0.114, 7.673, 9.208], [10.38, 9.971, 5.349], [3.123, 9.477, 5.989], [0.589, 8.633, 6.608], [8.784, 3.409, 0.628], [2.787, 5.633, 2.218], [1.608, 9.956, 9.276], [2.978, 8.379, 1.791], [9.436, 7.037, 4.431], [5.697, 0.848, 2.693], [9.465, 5.929, 0.445], [8.47, 4.348, 7.927], [7.636, 11.28, 6.131], [1.148, 2.705, 8.855], [7.335, 2.563, 6.218], [10.717, 1.679, 0.514], [3.346, 11.054, 3.202], [4.18, 1.157, 4.903], [7.745, 8.946, 5.112], [9.852, 9.23, 7.957], [2.172, 7.853, 10.836], [4.793, 7.455, 6.04], [5.525, 5.704, 7.951], [2.567, 7.858, 8.171], [2.211, 7.063, 5.631], [3.899, 7.435, 3.743], [5.624, 10.424, 4.692], [0.096, 11.23, 7.296], [1.615, 2.909, 11.374], [8.881, 1.656, 7.773], [8.146, 0.669, 0.532], [6.977, 7.183, 3.333], [9.643, 4.785, 5.609], [11.092, 4.579, 7.785], [0.926, 9.178, 3.837], [7.076, 6.072, 10.531], [4.926, 0.156, 7.311], [5.169, 6.994, 1.469], [9.057, 7.74, 10.029], [9.258, 4.854, 2.892], [7.73, 7.819, 0.896], [4.012, 5.1, 5.265], [1.197, 2.366, 2.423], [0.298, 2.346, 6.454], [1.625, 10.351, 0.396], [6.533, 2.815, 8.829], [4.197, 2.877, 6.705], [3.568, 3.458, 9.638], [2.055, 4.309, 6.875], [9.493, 1.247, 5.082], [6.117, 9.455, 2.075], [9.656, 6.678, 7.601], [9.177, 1.915, 2.596]], "Si": [[9.99, 7.789, 8.741], [9.647, 4.591, 1.311], [9.679, 5.093, 7.214], [2.392, 10.867, 10.415], [7.833, 7.408, 4.67], [9.335, 0.687, 3.568], [1.567, 8.311, 9.4], [0.468, 2.663, 1.026], [4.059, 1.202, 6.541], [0.798, 3.494, 7.517], [7.727, 2.899, 7.845], [6.49, 7.927, 1.932], [8.301, 6.825, 11.174], [8.366, 1.296, 6.263], [9.119, 1.827, 0.934], [0.944, 0.871, 6.428], [2.211, 8.37, 6.675], [3.156, 3.807, 5.789], [7.263, 10.436, 4.808], [3.741, 6.652, 5.143], [10.878, 9.818, 6.892], [3.707, 6.895, 2.171], [6.017, 6.893, 6.98], [9.991, 5.462, 4.183], [2.33, 2.573, 9.973], [2.674, 9.075, 0.386], [4.788, 0.149, 3.745], [0.043, 10.468, 4.215]]}}, "run_times": ["melt and quench on the learned potential PET-MAD-S 1.6 (with VASP's single points, to correct its pressure), 6 runs (100 atoms): 4,690 to 6,564 s each on 4 vCPUs (AMD EPYC).", "r²SCAN+rVV10 relaxation in VASP, 6 runs (100 atoms): 219 to 513 s each on 16 vCPUs (AMD EPYC, Intel Xeon).", "r²SCAN response to a field in VASP, 4 runs (100 atoms): 860 to 1,780 s each on 16 vCPUs (AMD EPYC, Intel Xeon).", "r²SCAN response to a field in VASP (again, by damped steps, as the Born charges had missed their sum rule), 2 runs (100 atoms): 1,414 to 1,898 s each on 16 vCPUs (AMD EPYC).", "r²SCAN+rVV10 force constants in VASP, 4 runs (100 atoms): 515 to 1,082 s each on 16 vCPUs (AMD EPYC).", "r²SCAN+rVV10 elastic constants in VASP, 6 runs (100 atoms): 725 to 1,249 s each on 16 vCPUs (AMD EPYC, Intel Xeon).", "HSE06 levels in VASP, 4 runs (100 atoms): 118 to 178 s each on 16 vCPUs (AMD EPYC, Intel Xeon).", "r²SCAN optical spectrum in VASP, 4 runs (100 atoms): 382 to 762 s each on 16 vCPUs (AMD EPYC)."]}